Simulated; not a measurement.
{"formula": "VMn2Fe", "space_group": "F-43m", "property": "magnetocrystalline anisotropy and orbital moments", "method": {"name": "r²SCAN with spin–orbit coupling, by second variation with a local stand-in for r²SCAN's exchange–correlation kernel in the spins' response", "program": "dft", "known_error": "We haven't tested its orbital moments against measurements."}, "notes": ["Orbital moments are means over a site's atoms, within atomic spheres, in second variation, and positive where parallel to the atom's spin.", "The finest k-mesh has 729 points, with 43 empty bands and a smearing of 0.1 eV.", "The remaining notes are on the crystal's structure and ground state.", "r²SCAN puts the magnetic metals Cr, Fe and Co too low in energy beside many of their compounds, so one that has been made can seem unstable, most of all where that element is among its competing phases.", "r²SCAN can give a metal moments that are too large, or that the real one lacks, and can choose the wrong order.", "r²SCAN's large moments on Mn made several metals' volumes over 5% too large in our tests."], "structure": {"cell": {"a": 6.035}, "sites": [["V", "4a", 0, 0, 0], ["Mn", "4b", 0.5, 0.5, 0.5], ["Mn", "4c", 0.25, 0.25, 0.25], ["Fe", "4d", 0.75, 0.75, 0.75]], "relaxed_in": "r²SCAN", "starting_structure": "a calculated one from the Open Quantum Materials Database"}, "values": {"anisotropy_constant_MJ_per_m3": null, "spin_magnetisation_T": 1.54, "orbital_moments_μB": {"spins along a": {"V": -0.023, "Mn2": 0.004, "Fe": 0.043}}}, "ground_state": {"method": "r²SCAN", "program": "dft", "energy_above_hull_meV_per_atom": 121, "magnetic_order": "ferrimagnetic"}, "notes_on_the_results": {"notes": ["In the calculated order, spins are opposed in all of the Fe–V pairs at 2.61 Å and in none of the Mn1–Mn2 pairs at 2.61 Å. An element's sites are numbered as they come in the structure. The real crystal's pattern can be another.", "Spin–orbit coupling is added to the collinear state by second variation. In r²SCAN the spin moments within atomic spheres are V −2.10, Mn1 3.61, Mn2 3.47, Fe 2.82 μB.", "The crystal and its order are cubic, so to second order in the coupling no direction is favoured. The fourth-order constant that is left isn't calculated. In a metal it is usually some hundredths of a MJ/m³, but can be much more where an atom has a large orbital moment."]}, "run_times": {"this_property": ["r²SCAN single point with force-theorem magnetic anisotropy (4 atoms, 9×9×9 k-mesh, spin-polarised): 24 s on 4 vCPUs (AMD EPYC)."]}}